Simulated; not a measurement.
{"material": "amorphous HfAl₂O₅", "defect": "Se in place of O", "method": "These results are calculated by density functional theory, in the hybrid HSE06 unless a key names another functional. The film is modelled by 6 periodic cells, with no surface, which were chosen from 8 for a low energy and a wide gap. First the learned potential PET-MAD-S 1.6 quenched them from the melt at about 70 K/ps, with springs to keep hot anions from pairing. r²SCAN then aged each by keeping whichever of over 100 local disturbances lowered it, and r²SCAN+rVV10 relaxed it to zero stress. Plain r²SCAN then relaxed its atoms once more. Each site is a random O atom of a cell. The film only relaxes about the defect, and isn't melted or annealed with it, so an impurity that was there during growth may be bonded otherwise. Our plane-wave PAW DFT code relaxed each charge at fixed volume and spin, first in r²SCAN (500 eV) from distorted starts and from the neighbouring charges' structures, and then in HSE06 (450 eV) from the best of those, at the k-point (¼, ¼, ¼), with Γ too for the band edges. Spin–orbit coupling and zero-point motion are left out. Charged cells have Kumagai and Oba's correction, and vertical levels that of Gake et al., both in our own code, with the film's dielectric constants from perturbation theory in r²SCAN, at Γ in one to three of its cells.", "known_error": "In our tests, mostly on vacancies, H and main-group guests in oxides and nitrides, a site's thermodynamic level in HSE06 moved by 0.05 eV in VASP at the same structures (root mean square), by 0.2 in a cell four times as large, and by 0.2 with 60% more starts, which moved a mean of six sites by 0.1. Most hardly moved, and a few by 1 eV or more. Those starts moved HSE06's vertical levels by 0.4 eV, and formation energies in both HSE06 and r²SCAN by 0.2, apart from two sites in Si₃N₄. Where we compared them, HSE06's gaps of such cells lay from about 1.5 eV under measured ones (SiO₂ and AlN) to about 1 over (Nb₂O₅), so whether a level near an edge is in a real film's gap isn't settled.", "check_against_measurements": "In HSE06, eleven vertical levels in amorphous oxides were 0.9 eV from measured absorption, photoemission and detrapping energies (root mean square), which misses our bar of 0.6, though an absorption also has the attraction that these leave out. The error in a change was 1.2 eV, against 2.1 for predicting none. HSE06's thermodynamic levels in two silicate glasses failed against redox potentials in melts: under 80% of pairs were in order, and changes were worse than predicting none. A melt compensates each charge and these cells don't, and the errors follow the defect's charge, by about 1 eV for each unit.", "definitions": "A level is the Fermi level at which two relaxed charges are equal in energy, whatever barrier lies between them. A vertical level keeps the atoms of its first charge, and has no attraction between electron and hole. Each method's edges are its own highest filled and lowest empty levels of the same cell with nothing added. They can be tail states, and they and the film's own traps can lie on the miscoordinated atoms that a fast quench leaves. U is the level at which a charge gains an electron less that at which it loses one. It is given only at sites where every carrier is on or beside the defect, so its mean needn't be the difference of the mean levels. A carrier counts as spread if under about half of it lies in a sphere of 15 atoms' volume. So small a cell can't hold a shallow, hydrogen-like state. A state with no unpaired electron is spin-restricted. Each method has its own state of each charge, which is the lowest that it found, except that one with a spread carrier has to be 0.7 eV lower to count, and one with a carrier trapped elsewhere 0.5 eV. Charges that weren't tried can be lower, as the film itself can trap further carriers. A bond is any contact within 0.45 Å of the covalent radii's sum that no third atom bridges at over 80°. Formation energies have the Fermi level at the method's own valence edge, and exchange atoms with trigonal Se and O₂ molecules. They leave out what the glass itself gained, where undoing the defect shows a gain.", "charges_tried": ["+2", "+1", "0", "−1"], "sites": 6, "levels": [{"charges": "+2/+1", "above_valence_edge_in_hse06_ev": {"mean": 2.43, "standard_deviation": 0.46, "sites": 6}, "below_conduction_edge_in_hse06_ev": {"mean": 3.3, "standard_deviation": 0.47, "sites": 6}, "above_valence_edge_by_site_in_hse06_ev": [2.83, 1.69, 2.95, 2.27, 2.61, 2.22], "above_valence_edge_in_r2scan_ev": {"mean": 1.48, "standard_deviation": 0.47, "sites": 6}}, {"charges": "+1/0", "above_valence_edge_in_hse06_ev": {"mean": 2.1, "standard_deviation": 0.58, "sites": 6}, "below_conduction_edge_in_hse06_ev": {"mean": 3.63, "standard_deviation": 0.45, "sites": 6}, "above_valence_edge_by_site_in_hse06_ev": [2.84, 1.84, 2.46, 1.58, 2.48, 1.4], "above_valence_edge_in_r2scan_ev": {"mean": 1.34, "standard_deviation": 0.57, "sites": 6}}, {"charges": "0/−1", "above_valence_edge_in_hse06_ev": {"mean": 5.04, "standard_deviation": 0.34, "sites": 6}, "below_conduction_edge_in_hse06_ev": {"mean": 0.69, "standard_deviation": 0.24, "sites": 6}, "above_valence_edge_by_site_in_hse06_ev": [5.26, 5.55, 5.17, 4.77, 4.66, 4.84], "above_valence_edge_in_r2scan_ev": {"mean": 4.15, "standard_deviation": 0.32, "sites": 6}, "notes_on_hse06": ["At all 6 sites a carrier lies mainly on the film's atoms beyond the defect's first neighbours at charge −1, in a trap that the film has anyway or that the defect made."]}, {"charges": "+2/0", "above_valence_edge_in_hse06_ev": {"mean": 2.26, "standard_deviation": 0.48, "sites": 6}, "below_conduction_edge_in_hse06_ev": {"mean": 3.47, "standard_deviation": 0.42, "sites": 6}, "above_valence_edge_by_site_in_hse06_ev": [2.84, 1.77, 2.7, 1.92, 2.55, 1.81], "above_valence_edge_in_r2scan_ev": {"mean": 1.41, "standard_deviation": 0.48, "sites": 6}}], "vertical_levels": [{"from_charge": "+2", "to_charge": "+1", "above_valence_edge_in_hse06_ev": {"mean": 4.86, "standard_deviation": 0.58, "sites": 5}, "below_conduction_edge_in_hse06_ev": {"mean": 0.91, "standard_deviation": 0.51, "sites": 5}, "above_valence_edge_by_site_in_hse06_ev": [5.41, 4.36, 5.2, null, 5.23, 4.12], "notes_on_hse06": ["At 1 of the 6 sites there is no value, as a carrier lay away from the defect, the orbital nearest the gap wasn't the defect's, the changed state wasn't found on it, or a calculation failed. The mean leaves such sites out."]}, {"from_charge": "+1", "to_charge": "+2", "above_valence_edge_in_hse06_ev": {"mean": 0.29, "standard_deviation": 0.47, "sites": 6}, "below_conduction_edge_in_hse06_ev": {"mean": 5.44, "standard_deviation": 0.42, "sites": 6}, "above_valence_edge_by_site_in_hse06_ev": [0.86, -0.25, 0.71, -0.2, 0.49, 0.11], "notes_on_hse06": ["At 2 of the 6 sites it lies within the valence band."]}, {"from_charge": "+1", "to_charge": "0", "above_valence_edge_in_hse06_ev": {"mean": 3.61, "standard_deviation": 0.53, "sites": 6}, "below_conduction_edge_in_hse06_ev": {"mean": 2.12, "standard_deviation": 0.44, "sites": 6}, "above_valence_edge_by_site_in_hse06_ev": [4.31, 3.22, 3.93, 2.95, 3.99, 3.28]}, {"from_charge": "0", "to_charge": "+1", "above_valence_edge_in_hse06_ev": {"mean": 0.72, "standard_deviation": 0.46, "sites": 6}, "below_conduction_edge_in_hse06_ev": {"mean": 5.01, "standard_deviation": 0.34, "sites": 6}, "above_valence_edge_by_site_in_hse06_ev": [1.3, 0.57, 0.86, 0.45, 1.08, 0.04]}], "u_by_charge_in_hse06_ev": {"+1": {"mean": -0.33, "standard_deviation": 0.39, "sites": 6}}, "states_in_hse06": [{"charge": "+2", "sites_by_where_its_carriers_lie": {"on or beside the defect": 6}, "sites_where_it_is_the_lowest_of_the_charges_tried_somewhere_in_the_gap": 6, "sites_by_unpaired_electrons": {"0": 6}, "sites_with_a_new_bond_between_anions": {"O–Se": 6}, "bonds_of_the_added_Se": {"Al": {"mean_number": 1.5, "mean_length_angstrom": 2.62}, "O": {"mean_number": 1.0, "mean_length_angstrom": 1.9}, "Hf": {"mean_number": 0.5, "mean_length_angstrom": 2.71}}, "formation_energy_in_r2scan_ev": {"mean": 2.44, "standard_deviation": 0.77, "sites": 6}}, {"charge": "+1", "sites_by_where_its_carriers_lie": {"on or beside the defect": 6}, "sites_where_it_is_the_lowest_of_the_charges_tried_somewhere_in_the_gap": 2, "sites_by_unpaired_electrons": {"1": 6}, "sites_by_element_with_most_spin": {"Se": 5, "O": 1}, "spin_on_the_added_Se_where_the_state_has_unpaired_electrons": {"mean": 0.6, "standard_deviation": 0.12, "sites": 6}, "bonds_of_the_added_Se": {"Al": {"mean_number": 1.7, "mean_length_angstrom": 2.5}, "Hf": {"mean_number": 1.0, "mean_length_angstrom": 2.69}, "O": {"mean_number": 0.2, "mean_length_angstrom": 2.29}}, "formation_energy_in_r2scan_ev": {"mean": 3.92, "standard_deviation": 0.6, "sites": 6}}, {"charge": "0", "sites_where_it_is_the_lowest_of_the_charges_tried_somewhere_in_the_gap": 6, "sites_by_unpaired_electrons": {"0": 6}, "bonds_of_the_added_Se": {"Al": {"mean_number": 2.3, "mean_length_angstrom": 2.48}, "Hf": {"mean_number": 1.2, "mean_length_angstrom": 2.66}}, "formation_energy_in_r2scan_ev": {"mean": 5.26, "standard_deviation": 0.46, "sites": 6}}, {"charge": "−1", "sites_by_where_its_carriers_lie": {"some trapped elsewhere in the film": 6}, "sites_where_it_is_the_lowest_of_the_charges_tried_somewhere_in_the_gap": 6, "sites_by_unpaired_electrons": {"1": 6}, "sites_by_element_with_most_spin": {"Hf": 5, "Al": 1}, "spin_on_the_added_Se_where_the_state_has_unpaired_electrons": {"mean": 0.02, "standard_deviation": 0.03, "sites": 6}, "bonds_of_the_added_Se": {"Al": {"mean_number": 2.3, "mean_length_angstrom": 2.49}, "Hf": {"mean_number": 1.3, "mean_length_angstrom": 2.69}}, "formation_energy_in_r2scan_ev": {"mean": 9.41, "standard_deviation": 0.47, "sites": 6}}], "film": {"cells": 6, "atoms_in_a_cell": {"Al": 28, "Hf": 14, "O": 70}, "atoms_of_all_its_cells_by_number_of_bonds_in_r2scan": {"Al": {"4": 67, "5": 84, "6": 17}, "Hf": {"5": 4, "6": 35, "7": 39, "8": 6}, "O": {"2": 12, "3": 315, "4": 93}}, "density_in_r2scan_rvv10_g_per_cm3": 5.79, "static_dielectric_constant_in_r2scan": 13.41, "electronic_dielectric_constant_in_r2scan": 3.41, "gap_in_hse06_ev": 5.73, "gap_in_r2scan_ev": 4.59, "cells_found_to_trap_one_hole_stably_with_nothing_added_in_hse06": "6 of 6", "level_of_that_hole_above_valence_edge_in_hse06_ev": {"mean": 0.83, "standard_deviation": 0.22, "sites": 6}, "cells_found_to_trap_one_electron_stably_with_nothing_added_in_hse06": "6 of 6", "level_of_that_electron_above_valence_edge_in_hse06_ev": {"mean": 5.22, "standard_deviation": 0.3, "sites": 6}}, "run_times": ["a batch of r²SCAN relaxations in our DFT code, 91 runs (112 atoms): 14 to 877 s each on 16 vCPUs (AMD EPYC).", "a batch of r²SCAN single points in our DFT code, 6 runs (112 atoms): 10 to 14 s each on 16 vCPUs (AMD EPYC).", "a batch of HSE06 relaxations in our DFT code, 37 runs (2 to 112 atoms): 22 to 1,667 s each on 16 vCPUs (AMD EPYC, Intel Xeon).", "a batch of HSE06 single points in our DFT code, 12 runs (112 atoms): 27 to 869 s each on 16 vCPUs (AMD EPYC)."]}